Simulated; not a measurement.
{"formula": "Sc6P2OS3", "space_group": "C2/m", "property": "plasma frequency and Fermi velocity", "method": {"name": "r²SCAN", "program": "The DFT code and BoltzTraP2 26.3.1", "known_error": "In our tests on 28 metals, its plasma frequencies missed the measured ones by 13% in the median and were mostly too high, most of all in the magnets Fe and FeSn, at 1.7 and 2.6 times the measured."}, "notes": ["BoltzTraP2 interpolated the bands from 5772 irreducible k-points. The sums over the Fermi surface are at 300 K, without spin–orbit coupling. The plasma frequency is Drude's, unscreened. All electrons are taken to have one mean free path λ, which isn't calculated. Correlations that make electrons heavier are left out."], "values": {"plasma_frequency_eV": 3.01, "rms_fermi_velocity_1e5_m_per_s": 4.2, "resistivity_times_mean_free_path_1e-16_ohm_m2": 24.4, "lowest_plasma_frequency_eV": 2.49, "highest_plasma_frequency_eV": 3.38, "resistivity_times_mean_free_path_along_best_axis_1e-16_ohm_m2": 21.0, "resistivity_times_mean_free_path_along_worst_axis_1e-16_ohm_m2": 31.3}, "structure": {"cell": {"a": 15.923, "b": 3.627, "c": 7.304, "beta": 104.11}, "sites": [["Sc", "4i", 0.1465, 0, 0.0767], ["Sc", "4i", 0.1664, 0, 0.5771], ["Sc", "4i", 0.4986, 0, 0.777], ["P", "4i", 0.3347, 0, 0.6717], ["O", "2a", 0, 0, 0], ["S", "2c", 0, 0, 0.5], ["S", "4i", 0.3329, 0, 0.1632]], "relaxed_in": "r²SCAN", "starting_structure": "a calculated one from the Alexandria database"}, "ground_state": {"method": "r²SCAN", "program": "dft", "energy_above_hull_meV_per_atom": 104, "magnetic_order": "none"}, "notes_on_the_results": {"notes": ["The plasma frequency is 3.38 eV at 4° from the normal to the ab plane, 3.10 along b and 2.49 at 4° from a, with a root mean square of 3.01. On their own k-mesh, these sums have 0.34 states per eV and atom at the Fermi level.", "The resistivity times λ is 21.0 × 10⁻¹⁶ Ω m² at 8° from the normal to the ab plane, 23.1 along b and 31.3 at 8° from a, with a harmonic mean of 24.4."]}, "run_times": {"this_property": ["r²SCAN single point with band energies, 11 runs (12 atoms, 240 k-points): from 16 s (bands at 112 k-points) to 93 s (bands at 2,018 k-points) on 16 vCPUs, summing to 6.9 min.", "BoltzTraP2, band interpolation and Boltzmann transport, 4 runs (12 atoms): from 2 s (5 bands, 112 irreducible k-points) to 15 s (6 bands, 2,018 irreducible k-points) on 4 vCPUs (AMD EPYC), summing to 26 s.", "BoltzTraP2, band interpolation and Boltzmann transport (12 atoms, 6 bands, 5,772 irreducible k-points): 71 s on 32 vCPUs (AMD EPYC).", "Together these used 2.5 vCPU-hours."]}}